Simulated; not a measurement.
{"formula": "FeNiPd6", "space_group": "P4/mmm", "property": "electric field gradients and quadrupole couplings", "method": {"name": "r²SCAN", "program": "our DFT code", "known_error": "In our tests on 74 crystals, none a known magnet or with a U, 83 quadrupole couplings lay typically 10% from the measured ones, but small ones can be far off, and in four salts with nearly degenerate d orbitals Fe's Mössbauer splittings were mostly 1.6 to 3 times too large."}, "notes": ["The gradients are for atoms at rest. Vzz is the tensor's principal value of largest size. A coupling is the size of eQVzz/h, for the isotope's tabulated quadrupole moment Q (Stone, IAEA, INDC(NDS)-0833, 2021). A site's number counts its element's sites in the structure's order.", "The gradient at Ni is less sure than the known error says. In our repeats of gradients over 0.3 × 10²¹ V/m² that passed our other checks, our DFT code's and VASP's sizes differed by over a quarter at 17 of 48 sites of Ni and 12 of 44 of Ir, against 4% of all others.", "The gradients are those of the magnetic state, whose order, uneven filling of the orbitals or slight distortion can give a site a gradient or an asymmetry that the structure's symmetry forbids. Where it makes a site's atoms differ, the largest is given. An NQR line leaves out the hyperfine field of that order, which would split it.", "The remaining notes are on the crystal's structure and ground state.", "r²SCAN puts the magnetic metals Cr, Fe and Co too low in energy beside many of their compounds, so one that has been made can seem unstable, most of all where that element is among its competing phases.", "r²SCAN can give a metal moments that are too large, or that the real one lacks, and can choose the wrong order."], "caution": "Some of these results are doubtful; see the notes after them.", "values": {"sites": {"Fe": {"Vzz_1e21_V_per_m2": -1.16, "asymmetry": 0.0}, "Ni": {"Vzz_1e21_V_per_m2": 9.17, "asymmetry": 0.0, "Vzz_axis": "along c", "isotope": "61Ni", "quadrupole_coupling_size_MHz": 35.9, "highest_NQR_line_MHz": 18.0}, "Pd1": {"Vzz_1e21_V_per_m2": -2.18, "asymmetry": 0.59, "isotope": "105Pd", "quadrupole_coupling_size_MHz": 34.8, "highest_NQR_line_MHz": 9.86}, "Pd2": {"Vzz_1e21_V_per_m2": -2.34, "asymmetry": 0.27, "isotope": "105Pd", "quadrupole_coupling_size_MHz": 37.3, "highest_NQR_line_MHz": 11.0}}}, "structure": {"cell": {"a": 5.457, "c": 3.833}, "sites": [["Fe", "1a", 0, 0, 0], ["Ni", "1c", 0.5, 0.5, 0], ["Pd", "2f", 0, 0.5, 0], ["Pd", "4k", 0.2491, 0.2491, 0.5]], "relaxed_in": "r²SCAN", "starting_structure": "a calculated one from the Alexandria database"}, "ground_state": {"method": "r²SCAN", "program": "our DFT code", "energy_above_hull_meV_per_atom": 45, "magnetic_order": "ferromagnetic"}, "notes_on_the_results": {"notes": ["By Löwdin's projections, Ni's d orbitals hold 8.62 electrons, and dxy + dx²−y² − (dxz + dyz)/2 − dz² is +0.28, with z along the axis of Vzz. These counts move charge from anions to cations, so they compare only between sites with like neighbours, and to about 0.03 electron. A positive imbalance makes Vzz more positive, but uneven p orbitals, which aren't counted, often outweigh it.", "The gradient at Pd1 and Pd2 is what is left of large parts that cancel. In our repeats of gradients over 0.3 × 10²¹ V/m² that passed our other checks, our DFT code's and VASP's sizes differed by over a quarter at 3 of 36 sites of Pd and 12 of 55 of Pt.", "At Fe, Pd1 and Pd2, a coarser mesh of k-points may change the gradient by up to a quarter, or by 0.04 × 10²¹ V/m² where it is small."]}, "run_times": {"this_property": ["Our DFT code, r²SCAN single point with electric field gradients, with its SCF unconverged, 2 runs (8 atoms, 3,388 k-points, spin-polarised): 6.5 to 20 min each on 16 vCPUs (Intel Xeon).", "Our DFT code, r²SCAN single point with electric field gradients (8 atoms, 3,388 k-points, spin-polarised): 9.8 min on 32 vCPUs (Intel Xeon).", "Our DFT code, r²SCAN single point with electric field gradients (8 atoms, 1,620 k-points, spin-polarised): 11 min on 16 vCPUs (Intel Xeon).", "Our DFT code, r²SCAN single point, with its SCF unconverged (8 atoms, 784 k-points, spin-polarised): 8.2 min on 4 vCPUs (Intel Xeon).", "Our DFT code, r²SCAN single point (8 atoms, 784 k-points, spin-polarised): 3.7 min on 16 vCPUs (Intel Xeon).", "Together these used 17 vCPU-hours."]}}